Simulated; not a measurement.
{"formula": "Cu3SbS4", "space_group": "Pmn2_1", "property": "point defect", "of": {"defect": "F on S's site", "site": ["S", "2a", 0, 0.8324, 0.1145]}, "method": {"name": "r²SCAN supercell at one k-point, searched from several starting structures in PBEsol, corrected for its size, and set against HSE06's band edges", "program": "VASP 6.6.1, with our DFT code for the band edges and the permittivity, and pydefect 0.10.1 for the correction", "known_error": "Twenty donors' levels were 0.15 eV from measured ones on average, but the seven deeper than 0.1 eV were 0.4 off and the worst 1.4; formation energies were 0.5 eV off for Schottky and Frenkel pairs, nearly all in halides, and a like calculation of neutral oxygen vacancies was 0.8 eV off; those tests had no host whose gap r²SCAN closes."}, "notes": ["F₂ is taken as no richer than at 1000 K and 1 bar, and all else is at 0 K.", "Only the nearest neighbours are listed, so longer bonds may be left out.", "The values leave out spin–orbit coupling.", "The remaining notes are on the crystal's structure and ground state.", "A real form can lie above another if it is made at high pressure or temperature. DFT can also misrank two forms, as r²SCAN puts rutile above anatase, and hcp Co above bcc.", "r²SCAN puts Cu's and Ag's filled d levels too high, so such a compound's gap is typically 0.6 to 1.1 eV too narrow, and can close."], "caution": "Some of these results are doubtful; see the notes after them.", "structure": {"cell": {"a": 7.551, "b": 6.544, "c": 6.266}, "sites": [["Cu", "2a", 0, 0.1664, 0], ["Cu", "4b", 0.2514, 0.3316, 0.499], ["Sb", "2a", 0, 0.8333, 0.5026], ["S", "2a", 0, 0.1802, 0.6356], ["S", "2a", 0, 0.8324, 0.1145], ["S", "4b", 0.2388, 0.3428, 0.1352]], "relaxed_in": "r²SCAN", "starting_structure": "a calculated one from the Materials Project"}, "values": {"host_band_gap_eV": 0.47, "stable_charges": [0, -1], "further_charges_may_be_stable": true, "transition_levels": [{"charges": "0/-1", "above_valence_band_eV": null, "below_conduction_band_eV": null}], "formation_energy_with_fermi_level_at_valence_band_top_eV": {"0": null, "-1": 1.21}, "formation_energy_with_fermi_level_in_mid_gap_eV": 0.97, "growth_for_these_energies": {"favours_the_defect": "most", "chemical_potentials_from_elements_at_0_K_eV": {"F": -3.02, "S": 0.0}, "in_equilibrium_with": ["the phases into which the crystal would decompose, in its place", "elemental S", "solid Cu₉Sb₄S₁₂ (structure by analogy)", "solid CuS from our own calculations", "solid SbF₃ from the Materials Project"]}}, "ground_state": {"method": "r²SCAN", "program": "our DFT code", "energy_above_hull_meV_per_atom": 21, "magnetic_order": "none"}, "notes_on_the_results": {"notes": ["Charges from +1 to −1 were calculated, in a supercell of 64 atoms whose images lie 11.8 Å apart. There, at one mean-value k-point, away from Γ, VASP relaxed twelve defect structures with PBEsol, and then, with r²SCAN, the best at each charge that the defect held. A relaxation stops, often at its first step in the second functional, once it is predicted to gain under 4 meV more in the first or 8 meV in the second, and that gain is counted. One that runs out of steps may have up to 50 meV left. The size correction (after Kumagai and Oba) uses a static permittivity of 19 to 26 by axis, from our DFT code's perturbation theory with r²SCAN. That functional gives this crystal next to no gap, so the permittivity is a rough one, from a coarse k-mesh that avoids the points of high symmetry. Of three sites it is on the one that is lowest at a charge of +1, by 0.09 and 0.14 eV in PBEsol. Its other charges were started only there, and on another site its levels may differ.", "Aligned by the mean electrostatic potential, HSE06's valence-band top lies 0.61 eV below r²SCAN's, and its conduction-band bottom 0.13 eV below r²SCAN's, whose gap is 0.00 eV with the supercell's settings. Since its bands meet or nearly do, r²SCAN's edges needn't be the same states as HSE06's, so whatever rests on them is rough. Unless it is said below, a deep level stays put while those edges move, so its depth changes by that edge's shift.", "The level (0/−1) isn't settled: at a charge of 0, not every starting structure settled in the search for a distortion that traps its hole. It isn't known whether the defect can turn positive.", "At a charge of −1, it has 1 Sb at 2.17 Å and 2 Cu at 2.34 Å, where S had 3 Cu at 2.29 Å and 1 Sb at 2.43 Å (of which 1 Cu is now 2.72 Å away and 1 Sb is now 3.44 Å away), and lies 1.3 Å off the site, and 2 S atoms have moved 0.8 Å towards the defect's site, and two S have formed a bond of 2.20 Å.", "These energies put the crystal 21 meV per atom above its competing phases of other formulas, which is within the functional's error, so it is taken as level with them, which narrows the chemical potentials' range or fixes them.", "These further numbers aren't settled. A state at a charge of 0 isn't counted, since some of the charge is in a band. If it is counted, then by r²SCAN's own states, at +1, 0 and −1, (0/−1) lies 0.12 eV inside the valence band. A carrier in a wide orbital is counted from its band edge there, and moves with it from r²SCAN to HSE06. The energy of so spread a hole depends on the cell. At its one k-point, the perfect crystal's highest filled level lies 0.16 eV below the valence-band top.", "By a count of its electrons it could be a donor, but no run at a positive charge gave a state that is counted. r²SCAN's valence band lies above HSE06's, and may cover a donor level. So any level near that band may be wrong, and a positive charge may be stable.", "These numbers aren't settled, and are only for information. With the Fermi level at the valence-band top, the formation energy came out at 1.10 eV or less at a charge of 0. A bound isn't a run's energy, but that of the next charge with a weakly bound carrier added.", "The remaining notes are on the crystal's structure and ground state.", "Another structure of this formula, a measured one (COD 9011133) in space group I-42m, lies 7 meV per atom below the crystal."]}, "run_times": {"this_property": ["Our DFT code, r²SCAN single point (16 atoms, 36 k-points): 13 s on 4 vCPUs (AMD EPYC).", "Our DFT code, HSE06 single point with band energies, 2 runs (16 atoms, 54 k-points, bands at 4 k-points): 3.1 to 3.6 min each on 16 vCPUs (AMD EPYC).", "Our DFT code, HSE06 single point (16 atoms, 54 k-points): 1.7 min on 16 vCPUs (AMD EPYC).", "Our DFT code, r²SCAN single point with band energies (16 atoms, 64 k-points, bands at 4 k-points): 17 s on 4 vCPUs (AMD EPYC).", "Our DFT code, r²SCAN DFPT permittivity and Born charges with their ground state (16 atoms, 36 k-points): 4.6 min on 16 vCPUs (AMD EPYC).", "Our DFT code, r²SCAN DFPT Γ-point phonons with their ground state (16 atoms, 36 k-points): 47 min on 16 vCPUs (AMD EPYC).", "pydefect, finite-size charge corrections, 10 runs: 2 to 3 s each on 4 vCPUs (AMD EPYC), summing to 26 s.", "Its runs, timed or not, include those on the perfect crystal, and any on an element, but not those behind its hull of competing phases."]}}